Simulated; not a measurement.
{"formula": "PdSiSe3", "space_group": "C2/m", "property": "orbital make-up of the electronic states", "method": {"name": "r²SCAN+rVV10, with Löwdin's projections of the states", "program": "our DFT code", "known_error": "In our tests on 61 crystals, our DFT code and VASP agreed within 0.05 eV on a centre and 1 point on a share nine times in ten, but another choice of orbitals often changes a share by 10 to 60% of itself, and typically moves a centre by 0.1 eV, or by 0.3 for an early metal's d and 0.7 for a metal's p."}, "notes": ["Our DFT code projects the states on free atoms' orbitals, made orthogonal by Löwdin's method, and our own script averages over energy, so counts and shares are approximate.", "A shell's centre is the mean energy of the middle 80% of its filled states, over all its element's atoms, and its marks are the means around their 10% and 90% points. Its count includes its share of the bonds, so a formally empty shell has one too.", "Energies are from the valence-band top, and states are counted down to −12 eV, or −17 for Si 3p and Se 4p. A shell may have gaps between its marks, so its centre is a mean and needn't be a level. Weight in a distant band can pull a mark far out, and the centre too.", "The shares of the highest filled and the lowest empty state are means over any states that are degenerate with them. Those within 0.3 eV can differ, since a flatter band nearby can outweigh that state.", "The rest of the states lies in shells that aren't named, such as most elements' outer s, or in no orbital, as between the atoms. Most metals' empty p shells aren't projected on, so their neighbours' counts and shares take in part of that weight.", "These states are calculated without spin–orbit coupling, which would split Se 4p.", "The remaining notes are on the crystal's structure and ground state.", "The gap in r²SCAN+rVV10 is typically 20 to 30% too narrow, by our tests."], "values": {"filled_shells": {"Pd 4d": {"electrons_per_atom": 9.0, "centre_eV": -2.24, "lower_mark_eV": -4.5, "upper_mark_eV": -0.7}, "Si 3p": {"electrons_per_atom": 2.3, "centre_eV": null, "lower_mark_eV": null, "upper_mark_eV": -2.2}, "Se 4p": {"electrons_per_atom": 4.4, "centre_eV": -2.88, "lower_mark_eV": -5.8, "upper_mark_eV": -0.6}}, "shares_within_0.3_eV_of_the_valence_band_top_percent": {"Se 4p": 60, "Pd 4d": 34, "Si 3p": 1, "the rest": 5}, "shares_within_0.3_eV_of_the_conduction_band_bottom_percent": {"Se 4p": 54, "Pd 4d": 32, "Si 3p": 5, "the rest": 8}, "shares_of_the_highest_filled_state_percent": {"Se 4p": 70, "Pd 4d": 26, "the rest": 4}, "shares_of_the_lowest_empty_state_percent": {"Se 4p": 48, "Pd 4d": 35, "Si 3p": 7, "the rest": 9}}, "structure": {"cell": {"a": 14.609, "b": 3.579, "c": 9.484, "beta": 105.62}, "sites": [["Pd", "4i", 0.1099, 0, 0.4716], ["Si", "4i", 0.4145, 0, 0.1965], ["Se", "4i", 0.1286, 0, 0.9604], ["Se", "4i", 0.3211, 0, 0.3549], ["Se", "4i", 0.4241, 0, 0.7116]], "relaxed_in": "r²SCAN+rVV10", "starting_structure": "a calculated one, made by putting other elements into a structure from the Materials Project or the Crystallography Open Database and relaxing it with the learned potential PET-OMat"}, "ground_state": {"method": "r²SCAN+rVV10", "program": "our DFT code", "energy_above_hull_meV_per_atom": 0, "magnetic_order": "none"}, "notes_on_the_results": {"notes": ["Part of Si 3p lies far down, among the s bands, which pull its lower mark down to −13.3 eV, and can pull its centre too, which comes out at −6.03 eV, so neither is given as a value."]}, "run_times": {"this_property": ["Our DFT code, r²SCAN+rVV10 single point with density of states (10 atoms, 147 k-points, 1,536-point k-mesh for the density of states): 40 s on 16 vCPUs (AMD EPYC)."]}}